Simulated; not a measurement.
{"formula": "VFeP", "space_group": "P2_1/m", "property": "altermagnetism and spin splitting", "method": {"name": "r²SCAN", "program": "dft", "known_error": "Its classing of a given order agreed with a second analysis for all 137 antiferromagnets in our tests, so it is as sure as the calculated order and structure."}, "notes": ["The remaining notes are on the crystal's structure and ground state.", "r²SCAN puts the magnetic metals Cr, Fe and Co too low in energy beside many of their compounds, so one that has been made can seem unstable, most of all where that element is among its competing phases.", "r²SCAN can give a metal moments that are too large, or that the real one lacks, and can choose the wrong order."], "caution": "The crystal's structure or ground state is in some doubt; see the notes after the results.", "values": {"is_altermagnet": false, "largest_spin_moment_within_a_sphere_μB": 1.69}, "structure": {"cell": {"a": 5.857, "b": 3.481, "c": 10.12, "beta": 91.19}, "sites": [["V", "2e", 0.0274, 0.25, 0.2088], ["V", "2e", 0.5309, 0.25, 0.117], ["V", "2e", 0.6507, 0.25, 0.4159], ["Fe", "2e", 0.0059, 0.25, 0.5897], ["Fe", "2e", 0.1438, 0.25, 0.9603], ["Fe", "2e", 0.6354, 0.25, 0.707], ["P", "2e", 0.2289, 0.25, 0.4177], ["P", "2e", 0.2606, 0.25, 0.7526], ["P", "2e", 0.768, 0.25, 0.9207]], "relaxed_in": "r²SCAN", "starting_structure": "a calculated one from the Alexandria database"}, "ground_state": {"method": "r²SCAN", "program": "dft", "energy_above_hull_meV_per_atom": 22, "magnetic_order": "antiferromagnetic"}, "notes_on_the_results": {"notes": ["In the calculated order, spins are parallel out to 2.50 Å, and opposed in all of the Fe1–Fe1 pairs at 2.51 Å and in none of the Fe1–V3 pairs at 2.66 Å. That leaves out the Fe atoms with smaller moments. An element's sites are numbered as they come in the structure. The real crystal's pattern can be another.", "It isn't an altermagnet, since an inversion takes one spin's atoms to the other's, which makes the two spins' bands the same at every k-point. None of the orders that were searched is one.", "The remaining notes are on the crystal's structure and ground state.", "The crystal lies 22 meV per atom above another structure of this formula, one from the Materials Project in space group Pnma."]}}